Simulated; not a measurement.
{"formula": "Ba3Au2In7", "space_group": "R-3m", "property": "Mössbauer parameters", "of": {"nucleus": "197Au"}, "method": {"name": "r²SCAN", "program": "dft", "known_error": "Those of linear gold(I) were 11 to 38% too small, and those of square-planar gold(III) up to 1.9 mm/s off, most of all where the measured one is near zero."}, "notes": ["Spin–orbit coupling is left out, which can move the gradients at and beside Au and In. In our tests it moved some heavy elements' by next to nothing, and Bi's in Bi₂Se₃ by over half.", "The line was fitted to shifts from −1.47 to +2.45 mm/s, so one outside that range may be further off."], "values": {"sites": {"Au": {"isomer_shift_mm_per_s": null, "quadrupole_splitting_mm_per_s": -1.22, "Vzz_1e21_V_per_m2": -11.5, "asymmetry": 0, "Vzz_axis": "along c"}}}, "structure": {"cell": {"a": 6.367, "c": 29.138}, "sites": [["Ba", "3a", 0, 0, 0], ["Ba", "6c", 0, 0, 0.1428], ["Au", "6c", 0, 0, 0.3366], ["In", "3b", 0, 0, 0.5], ["In", "18h", 0.1624, 0.8376, 0.2569]], "relaxed_in": "r²SCAN", "starting_structure": "a calculated one from the Alexandria database"}, "ground_state": {"method": "r²SCAN", "program": "dft", "energy_above_hull_meV_per_atom": 80, "magnetic_order": "none"}, "notes_on_the_results": {"notes": ["The parameters are for atoms at rest. Velocities are for the γ ray of 77.3 keV. The splitting has the sign of eQVzz, for the ground level's tabulated quadrupole moment Q of +547 mb (Stone, IAEA, INDC(NDS)-0833, 2021).", "At Au the isomer shift comes out as +3.55 mm/s.", "By Löwdin's projections in the DFT code, Au's d orbitals hold 9.66 electrons, and dxy + dx²−y² − (dxz + dyz)/2 − dz² is +0.07, with z along the axis of Vzz. These counts move charge from anions to cations, so they compare only between sites with like neighbours, and to about 0.03 electron. A positive imbalance makes Vzz more positive, but uneven p orbitals, which aren't counted, often outweigh it.", "The isomer shift is against a source in Pt, from the density at the nucleus by a straight line that is fitted to the measured shifts of 12 sites. It misses those by nearly a fifth of their range, so the shift isn't given as a value."]}, "run_times": {"this_property": ["r²SCAN single point with electric field gradients (12 atoms, 675 k-points): 54 s on 4 vCPUs (Intel Xeon).", "r²SCAN single point with electric field gradients on a coarser k-mesh as a check (12 atoms, 256 k-points): 41 s on 4 vCPUs (Intel Xeon).", "r²SCAN single point (12 atoms, 256 k-points): 25 s on 4 vCPUs (AMD EPYC).", "Together these used 8.0 vCPU-minutes."]}}